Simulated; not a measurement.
{"formula": "Mg2GeSiN4", "space_group": "Pmn2_1", "property": "infrared spectrum", "method": {"name": "r²SCAN, from the harmonic vibrations at Γ and the Born charges", "program": "dft", "known_error": "In our tests of r²SCAN on 200 measured infrared and Raman lines of 41 crystals, half of the frequencies were within 1.6% and nine in ten within 7%, soft ones worst, but no intensity was compared with a measurement."}, "notes": ["By symmetry, the optical modes are 10A2, seen in Raman spectra alone; and 13A1 + 9B1 + 13B2, seen in both Raman and infrared spectra.", "Only a few kinds of bond are examined in naming a mode's motion, so it may also stretch others.", "The lines are at their harmonic, transverse frequencies. Stability away from Γ wasn't calculated. Intensities are areas, averaged over directions and for a mole of the formula as it's written. A relative one has the largest as 100, and is null where symmetry forbids the line. Brackets give the direction of the field that is absorbed. Only the main shares of the kinetic energy are given.", "The remaining notes are on the crystal's structure and ground state.", "The gap in r²SCAN is typically 20 to 30% too narrow, by our tests."], "structure": {"cell": {"a": 6.137, "b": 5.701, "c": 5.083}, "sites": [["Mg", "4b", 0.2497, 0.1688, 0], ["Ge", "2a", 0, 0.3494, 0.4904], ["Si", "2a", 0, 0.657, 0.99], ["N", "2a", 0, 0.377, 0.1261], ["N", "2a", 0, 0.6393, 0.6487], ["N", "4b", 0.2395, 0.8121, 0.0858]], "relaxed_in": "r²SCAN", "starting_structure": "a calculated one from the Alexandria database"}, "values": {"infrared_active_lines": 35, "strongest_line_cm-1": 696, "its_intensity_km_per_mol": 1269, "total_intensity_km_per_mol": 7710, "highest_polar_longitudinal_frequency_cm-1": 959, "lines": [{"frequency_cm-1": 168, "symmetry": "A2", "relative_intensity": null, "raman_active": true, "kinetic_energy": "Ge 63%, N 18%"}, {"frequency_cm-1": 191, "symmetry": "A1 (∥ c)", "relative_intensity": 0, "raman_active": true, "kinetic_energy": "Ge 66%, Mg 17%, N 17%"}, {"frequency_cm-1": 205, "symmetry": "A2", "relative_intensity": null, "raman_active": true, "kinetic_energy": "Mg 65%, N 25%"}, {"frequency_cm-1": 217, "symmetry": "B2 (∥ b)", "relative_intensity": 0, "raman_active": true, "kinetic_energy": "Ge 77%"}, {"frequency_cm-1": 246, "symmetry": "A2", "relative_intensity": null, "raman_active": true, "kinetic_energy": "Mg 90%"}, {"frequency_cm-1": 255, "symmetry": "B1 (∥ a)", "relative_intensity": 0, "raman_active": true, "kinetic_energy": "Mg 49%, Ge 35%, N 15%"}, {"frequency_cm-1": 264, "symmetry": "A1 (∥ c)", "relative_intensity": 0, "raman_active": true, "kinetic_energy": "Si 30%, Mg 30%, N 27%"}, {"frequency_cm-1": 292, "symmetry": "B1 (∥ a)", "relative_intensity": 0, "raman_active": true, "kinetic_energy": "Mg 85%"}, {"frequency_cm-1": 294, "symmetry": "B2 (∥ b)", "relative_intensity": 0, "raman_active": true, "kinetic_energy": "Mg 56%, Si 24%, N 19%"}, {"frequency_cm-1": 307, "symmetry": "A1 (∥ c)", "relative_intensity": 2, "raman_active": true, "kinetic_energy": "Mg 51%, Ge 39%"}, {"frequency_cm-1": 322, "symmetry": "B1 (∥ a)", "relative_intensity": 0, "raman_active": true, "kinetic_energy": "Mg 93%"}, {"frequency_cm-1": 331, "symmetry": "B2 (∥ b)", "relative_intensity": 0, "raman_active": true, "kinetic_energy": "Ge 53%, Mg 22%"}, {"frequency_cm-1": 333, "symmetry": "A2", "relative_intensity": null, "raman_active": true, "kinetic_energy": "Mg 75%, N 18%"}, {"frequency_cm-1": 382, "symmetry": "A1 (∥ c)", "relative_intensity": 12, "raman_active": true, "kinetic_energy": "Mg 56%, Si 20%"}, {"frequency_cm-1": 397, "symmetry": "B2 (∥ b)", "relative_intensity": 1, "raman_active": true, "kinetic_energy": "Mg 80%"}, {"frequency_cm-1": 401, "symmetry": "A2", "relative_intensity": null, "raman_active": true, "kinetic_energy": "Si 39%, N 31%, Mg 17%"}, {"frequency_cm-1": 430, "symmetry": "B2 (∥ b)", "relative_intensity": 6, "raman_active": true, "kinetic_energy": "Mg 35%, N 31%, Si 29%"}, {"frequency_cm-1": 436, "symmetry": "A1 (∥ c)", "relative_intensity": 39, "raman_active": true, "kinetic_energy": "Mg 45%, N 27%, Ge 16%"}, {"frequency_cm-1": 446, "symmetry": "B1 (∥ a)", "relative_intensity": 22, "raman_active": true, "kinetic_energy": "Si 42%, Ge 24%, N 22%"}, {"frequency_cm-1": 465, "symmetry": "A1 (∥ c)", "relative_intensity": 0, "raman_active": true, "kinetic_energy": "Mg 55%, Si 25%"}, {"frequency_cm-1": 472, "symmetry": "B2 (∥ b)", "relative_intensity": 23, "raman_active": true, "kinetic_energy": "Mg 57%, Si 21%, N 20%"}, {"frequency_cm-1": 481, "symmetry": "B1 (∥ a)", "relative_intensity": 1, "raman_active": true, "kinetic_energy": "N 98%"}, {"frequency_cm-1": 490, "symmetry": "A2", "relative_intensity": null, "raman_active": true, "kinetic_energy": "N 86%"}, {"frequency_cm-1": 525, "symmetry": "A1 (∥ c)", "relative_intensity": 21, "raman_active": true, "kinetic_energy": "N 64%, Si 20%"}, {"frequency_cm-1": 539, "symmetry": "A2", "relative_intensity": null, "raman_active": true, "kinetic_energy": "N 74%, Mg 25%"}, {"frequency_cm-1": 555, "symmetry": "B2 (∥ b)", "relative_intensity": 3, "raman_active": true, "kinetic_energy": "N 71%"}, {"frequency_cm-1": 557, "symmetry": "B1 (∥ a)", "relative_intensity": 35, "raman_active": true, "kinetic_energy": "N 77%, Mg 18%"}, {"frequency_cm-1": 570, "symmetry": "A2", "relative_intensity": null, "raman_active": true, "kinetic_energy": "N 88%", "motion": "stretches Ge–N"}, {"frequency_cm-1": 597, "symmetry": "B1 (∥ a)", "relative_intensity": 63, "raman_active": true, "kinetic_energy": "N 85%", "motion": "stretches Ge–N"}, {"frequency_cm-1": 626, "symmetry": "B1 (∥ a)", "relative_intensity": 0, "raman_active": true, "kinetic_energy": "N 88%"}, {"frequency_cm-1": 627, "symmetry": "B2 (∥ b)", "relative_intensity": 31, "raman_active": true, "kinetic_energy": "N 86%"}, {"frequency_cm-1": 639, "symmetry": "A1 (∥ c)", "relative_intensity": 47, "raman_active": true, "kinetic_energy": "N 77%", "motion": "stretches Ge–N"}, {"frequency_cm-1": 650, "symmetry": "A1 (∥ c)", "relative_intensity": 17, "raman_active": true, "kinetic_energy": "N 93%", "motion": "stretches Ge–N"}, {"frequency_cm-1": 659, "symmetry": "B2 (∥ b)", "relative_intensity": 28, "raman_active": true, "kinetic_energy": "N 77%, Si 17%"}, {"frequency_cm-1": 681, "symmetry": "A2", "relative_intensity": null, "raman_active": true, "kinetic_energy": "N 88%"}, {"frequency_cm-1": 696, "symmetry": "B1 (∥ a)", "relative_intensity": 100, "raman_active": true, "kinetic_energy": "N 70%, Si 29%", "motion": "stretches Si–N"}, {"frequency_cm-1": 712, "symmetry": "A2", "relative_intensity": null, "raman_active": true, "kinetic_energy": "N 62%, Si 38%", "motion": "stretches Si–N"}, {"frequency_cm-1": 716, "symmetry": "A1 (∥ c)", "relative_intensity": 0, "raman_active": true, "kinetic_energy": "N 86%", "motion": "stretches Ge–N"}, {"frequency_cm-1": 720, "symmetry": "B2 (∥ b)", "relative_intensity": 23, "raman_active": true, "kinetic_energy": "N 88%", "motion": "stretches Ge–N"}, {"frequency_cm-1": 757, "symmetry": "A1 (∥ c)", "relative_intensity": 2, "raman_active": true, "kinetic_energy": "N 79%, Si 20%", "motion": "stretches Si–N"}, {"frequency_cm-1": 795, "symmetry": "B2 (∥ b)", "relative_intensity": 8, "raman_active": true, "kinetic_energy": "N 85%", "motion": "stretches Si–N"}, {"frequency_cm-1": 831, "symmetry": "A1 (∥ c)", "relative_intensity": 4, "raman_active": true, "kinetic_energy": "N 88%", "motion": "stretches Si–N"}, {"frequency_cm-1": 842, "symmetry": "B2 (∥ b)", "relative_intensity": 9, "raman_active": true, "kinetic_energy": "N 75%, Si 25%", "motion": "stretches Si–N"}, {"frequency_cm-1": 850, "symmetry": "A1 (∥ c)", "relative_intensity": 71, "raman_active": true, "kinetic_energy": "N 82%, Si 17%", "motion": "stretches Si–N"}, {"frequency_cm-1": 875, "symmetry": "B2 (∥ b)", "relative_intensity": 38, "raman_active": true, "kinetic_energy": "N 84%", "motion": "stretches Si–N and Ge–N"}]}, "ground_state": {"method": "r²SCAN", "program": "dft", "energy_above_hull_meV_per_atom": 55, "magnetic_order": "none"}, "notes_on_the_results": {"notes": ["The Born charges, as means over directions and each element's atoms, are 1.94 for Mg, 3.07 for Ge, 3.02 for Si and −2.49 for N. A line's dipole needn't follow from the mean Born charges, since their principal values run from 2.37 to 3.57 for Si and from −3.24 to −1.99 for N."]}, "run_times": {"this_property": ["r²SCAN DFPT Γ-point phonons, permittivity and Born charges with their ground state (16 atoms, 54 k-points, further k-points of its own for the field's response): 78 s on 4 vCPUs (AMD EPYC 9R45)."]}}